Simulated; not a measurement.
{"formula": "Ag2In2Te3S", "space_group": "C2", "property": "point defect", "of": {"defect": "Mn on In's site"}, "method": {"name": "DD-RSH-CAM supercell at one k-point, with the atoms held where r²SCAN+rVV10 left them after a search in PBEsol, and corrected for its size", "program": "VASP 6.6.1, with our DFT code for the band gap and the permittivities, and pydefect 0.10.1 for the correction", "known_error": "Only four levels of V to Ni in semiconductors were checked, which were 0.5 eV from measured ones on average and up to 1.2."}, "notes": ["Charges from +4 to −4 were calculated, in a supercell of 48 atoms whose images lie 11.8 Å apart. There, at one mean-value k-point, away from Γ, VASP relaxed 52 defect structures with PBEsol, and then, with r²SCAN+rVV10, the best at each charge that the defect held. A relaxation stops, often at its first step in the second functional, once it is predicted to gain under 4 meV more in the first or 8 meV in the second, and that gain is counted. One that runs out of steps may have up to 50 meV left. The size correction (after Kumagai and Oba) uses a static permittivity of 11.6 to 12.4 by axis.", "Where Mn has a partly filled d or f shell, its levels are less sure, since its structures and spins come from semilocal functionals, and a hybrid too can misplace such a shell.", "Only the nearest neighbours are listed, so longer bonds may be left out.", "The remaining notes are on the crystal's structure and ground state.", "r²SCAN+rVV10 puts Cu's and Ag's filled d levels too high, so such a compound's gap is typically 0.6 to 1.1 eV too narrow, and can close.", "With spin–orbit coupling a gap in r²SCAN+rVV10 is usually too narrow, so it needn't be nearer the real one than the gap without."], "caution": "Some of these results are doubtful; see the notes after them.", "structure": {"cell": {"a": 13.753, "b": 6.366, "c": 6.272, "beta": 116.12}, "sites": [["Ag", "4c", 0.1113, 0, 0.8247], ["In", "4c", 0.1216, 0.4691, 0.3816], ["Te", "2a", 0, 0.735, 0], ["Te", "4c", 0.248, 0.2225, 0.2353], ["S", "2b", 0, 0.2532, 0.5]], "relaxed_in": "r²SCAN+rVV10", "starting_structure": "a calculated one, made by putting other elements into a structure from the Materials Project or the Crystallography Open Database and relaxing it with the learned potential PET-OMat"}, "values": {"host_band_gap_eV": 1.32, "stable_charges": [0, -1], "transition_levels": [{"charges": "0/-1", "above_valence_band_eV": null, "below_conduction_band_eV": null}]}, "ground_state": {"method": "r²SCAN+rVV10", "program": "our DFT code", "energy_above_hull_meV_per_atom": 22, "magnetic_order": "none"}, "notes_on_the_results": {"notes": ["VASP then ran DD-RSH-CAM on five of the defect's structures and on the perfect cell, with the atoms held. Those are the states that were stable in r²SCAN or might become so, with any other spin that lay lowest in PBEsol but that neither of the two could hold, and the hybrid hasn't tested any other charge. The valence-band top is the perfect cell's highest level, moved by r²SCAN's step from its k-point to the true top, and the gap of 1.3 eV is DD-RSH-CAM's by our DFT code. These values leave out spin–orbit coupling, which narrows the ground state's gap by 0.11 eV. DD-RSH-CAM's share of exact exchange falls from 100% at short range to 11% at long range, which is the inverse of the crystal's electronic permittivity, and is half way between at 0.4 Å.", "A carrier is widely spread in the hybrid. In so small a cell its exchange with itself and the size correction then make its level too deep, so that isn't settled. In our tests such acceptors came out 0.15 to 0.35 eV deeper than measured.", "As the Fermi level rises through the gap, the defect's charge goes from 0 to −1. (0/−1) isn't settled, and came out 0.25 eV above the valence-band top and 1.08 eV below the conduction-band bottom. No positive state was found to be stable in the gap (though the crossing (+1/0) lies only 0.12 eV inside the valence band).", "Counting from the valence-band top, the study from r²SCAN+rVV10's energies, in HSE06's gap of 1.1 eV, has (0/−1) at 0.18 eV. That puts (0/−1) 0.88 eV below HSE06's conduction-band bottom.", "At a charge of 0, with four unpaired electrons and 84% of the atoms' spin on one Mn, it has 1 S at 2.34 Å and 3 Te at 2.71 Å, where In had 1 S at 2.52 Å and 3 Te at 2.79 Å. At a charge of −1, with five unpaired electrons and 97% of the atoms' spin on one Mn, it has 1 S at 2.35 Å and 3 Te at 2.73 Å, where In had 1 S at 2.52 Å and 3 Te at 2.79 Å.", "In DD-RSH-CAM some of the charge is in a band at a charge of +2 and −4, so those are left out.", "At a charge of +1, DD-RSH-CAM leaves a force of 1.2 eV/Å, net of any in the perfect cell, on an atom of a localised state that misses being stable by 0.12 eV, so that state might gain up to some tenths of an eV by relaxing. At a charge of 0 a carrier has a wide orbital, which in so small a cell gains up to 0.18 eV too much by exchange with itself, so it may be bound that much less."]}, "run_times": {"this_property": ["Our DFT code, r²SCAN DFPT permittivity and Born charges with their ground state (8 atoms, 147 k-points, further k-points of its own for the field's response): 88 s on 16 vCPUs (Intel Xeon).", "Our DFT code, RPA@r²SCAN dielectric matrix at one q-point with its ground state (8 atoms, 4 k-points, 1,028 empty bands, 150 eV screening cutoff): 26 s on 16 vCPUs (AMD EPYC).", "Our DFT code, DD-RSH-CAM single point (8 atoms, 60 k-points): 1.9 min on 16 vCPUs (AMD EPYC).", "Our DFT code, DD-RSH-CAM's screened stand-in single point with band energies (8 atoms, 60 k-points, bands at 1 k-point): 2.5 min on 16 vCPUs (AMD EPYC).", "Our DFT code, r²SCAN single point, 2 runs (8 atoms): 9 s (36 k-points) and 50 s (147 k-points) on 4 vCPUs.", "Our DFT code, r²SCAN single point with band energies, 3 runs (8 atoms): from 18 s (96 k-points, bands at 5 k-points) to 88 s (96 k-points, bands at 141 k-points) on 4 vCPUs, summing to 2.1 min.", "Our DFT code, HSE06 single point with band energies (8 atoms, 60 k-points, bands at 1 k-point): 2.1 min on 16 vCPUs (AMD EPYC).", "Our DFT code, HSE06 single point (8 atoms, 60 k-points): 2.0 min on 16 vCPUs (AMD EPYC).", "Our DFT code, r²SCAN DFPT Γ-point phonons, permittivity and Born charges with their ground state (8 atoms, 147 k-points, further k-points of its own for the field's response): 9.1 min on 4 vCPUs (Intel Xeon 6975P-C).", "pydefect, finite-size charge corrections, 62 runs: 2 to 3 s each on 4 vCPUs, summing to 2.3 min.", "Its runs, timed or not, include those on the perfect crystal, and the semilocal search for the defect's structures."]}}